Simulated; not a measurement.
{"formula": "TaCrAl", "space_group": "Imma", "property": "Bader charges", "method": {"name": "r²SCAN, with Bader's analysis of the density", "program": "our DFT code", "known_error": "In our tests on over 100 crystals, our DFT code's and VASP's mean charges of an element differed by 0.01 e in the median, and by about 0.3 e at most, in perchlorates, where our DFT code's match a calculation with all the electrons."}, "notes": ["A Bader charge is not an oxidation state: in a salt it's usually smaller, and in an alloy it also counts how the atoms share the space.", "Our own script averages the atoms' charges, and gives any maximum of the density on a bond between two like atoms of a non-metal or metalloid to those atoms.", "Electrons between the atoms, as in an electride, count as an atom's unless the density has a maximum there.", "The values leave out spin–orbit coupling.", "The remaining notes are on the crystal's structure and ground state.", "r²SCAN puts the magnetic metals Cr, Fe and Co too low in energy beside many of their compounds, so one that has been made can seem unstable, most of all where that element is among its competing phases.", "r²SCAN can give a metal moments that are too large, or that the real one lacks, and can choose the wrong order."], "structure": {"cell": {"a": 4.925, "b": 5.121, "c": 7.165}, "sites": [["Ta", "4e", 0, 0.25, 0.6316], ["Cr", "4c", 0.25, 0.25, 0.25], ["Al", "4a", 0, 0, 0]], "relaxed_in": "r²SCAN", "starting_structure": "a calculated one from the Alexandria database"}, "values": {"mean_charges_e": {"Ta": 0.33, "Cr": -1.14, "Al": 0.82}, "mean_basin_volumes_Å3": {"Ta": 18.1, "Cr": 17.2, "Al": 9.9}}, "ground_state": {"method": "r²SCAN", "program": "our DFT code", "energy_above_hull_meV_per_atom": 57, "magnetic_order": "antiferromagnetic"}, "run_times": {"this_property": ["Our DFT code, r²SCAN single point with Bader charges (12 atoms, 490 k-points, spin-polarised): 48 s on 16 vCPUs (AMD EPYC)."]}}